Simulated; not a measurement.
{"material": "WSSe (Se–W–S from the bottom) on MoSSe (S–Mo–Se from the bottom), parallel", "series": ["One layer on MoSSe (S–Mo–Se from the bottom), parallel, on a common lattice: the upper layer changes", "WSSe (Se–W–S from the bottom) on one layer, parallel, on a common lattice: the lower layer changes"], "method": "Plane-wave PAW DFT in VASP, with static nuclei and a dipole correction, for a free-standing stack. It's relaxed in r²SCAN+rVV10 at 380 eV and 12×12 k-points, and again in each of rev-vdW-DF2, optB86b-vdW and LDA, on that method's own lattice. The layers are strained to one lattice, at which their tensions cancel, so there is no moiré. HSE06-D3(BJ) gives single points on the r²SCAN+rVV10 structures, at 350 eV and 9×9 k-points. The RPA is a single point on PBEsol's orbitals at the r²SCAN+rVV10 structures, at 350 eV and 6×6 k-points in a cell 21 Å high, extrapolated from a response of up to 150 eV, without its long-wave term. Levels are generalised Kohn–Sham ones, on the mesh and the lines of symmetry, or for HSE06 on its mesh and at the main method's edges and valleys. Spin–orbit coupling is left out unless it's named, and starts with spin were tried in r²SCAN+rVV10. Each layer's type of structure is assumed, and it may never have been made in that form. The whole upper layer is shifted along the cell's long diagonal, and at each shift only its mean place in the plane is held. Each stacking keeps its symmetry, which in the hollows is threefold. Barriers and stresses are read from a Fourier series through those energies and slopes. Real bilayers switch by moving their walls, so the barrier gives no coercive field. The FFT grids are set by hand, so that compared runs share them, and VASP warns wherever one is under its accurate size.", "definitions": "In the eclipsed stacking the facing anions lie over each other, and the hollow ones are a third and two thirds of the cell's long diagonal from it. A stacking's letters are its planes' sites from the bottom, with capitals for the anions and a space between layers. Two layers are parallel if the sites run the same way from the first plane of each to its second. The binding energy is against the layers alone on the same lattice, per area of one interface, and a spacing is between the facing planes of atoms. The potential's step is the electrostatic potential in the vacuum above less that below, and so is positive where the dipole points up. An electron's vacuum level is that much higher below than above. The polarisation is the dipole per area, which is ε₀ times the step. The moved electrons are those that cross the middle of a gap as the layers are put together.", "known_errors": ["Against measurements, r²SCAN+rVV10's mean absolute error, as a share of their mean, is 16% for the steps of BN's and four dichalcogenides' parallel stacks of 2 to 6 layers (chiefly Wang et al., arXiv:2108.07659, and Cao et al., arXiv:2407.20303; 14 values, mostly too low; 18% in changes between like cases, with 13 of 16 the right way; mark met); 2.8% for a BN bilayer's steps up to 1.7 GPa (arXiv:2609.30491; 5 values, mostly too high; 13% in changes between like cases, with 10 of 10 the right way; mark met); 6% for the splittings at K between the layers of WSe₂ (2 values; 36% in changes between like cases, with 1 of 1 the right way; mark met); 7% for bilayers' shear modes (10 values, mostly too low; 29% in changes between like cases, with 4 of 4 the right way; mark met); 6% for their breathing modes (7 values, mostly too low; 48% in changes between like cases, with 5 of 5 the right way; mark met); 51% for a shear wall's width in WS₂ (Weston et al., arXiv:1911.12664, who don't define it; 1 value, too high; mark missed); 0.3% for hexagonal layers' lattice constants, against their bulk crystals' (11 values, mostly too high; 2.2% in changes between like cases, with 53 of 53 the right way; mark met); 1.6% for the distances between layers' middles, against their bulk crystals' (13 values, mostly too high; 3.4% in changes between like cases, with 67 of 67 the right way; mark met). The marks are our own, and were set beforehand.", "Barriers and binding energies weren't checked against measurements. In an early sample of these bilayers, the bridge's energy differs from the RPA's by 6% (40 cases, and 30% at worst) in r²SCAN+rVV10, and by 77% (40 cases, mostly above, and 124% at worst) in HSE06-D3(BJ). Neither the RPA nor HSE06-D3(BJ) has its own spacings, on which that energy depends steeply.", "The LDA has no long-range dispersion. Its binding energies in an early sample of bilayers differ from r²SCAN+rVV10's by 34% (144 cases, mostly below, and 50% at worst).", "In an early sample, Quantum ESPRESSO differs from VASP by 7% (47 cases, mostly below, and at worst −9.9 against +1.9 mV) in the step, and 11% (56 cases, mostly below, and 18% at worst) in the bridge's energy. Each such percentage is the sum of the differences' sizes over the sum of the values'. A later case can differ by more than the sample's worst.", "A Janus layer's own step differs between the codes through Quantum ESPRESSO's potentials, which were made for PBE. In one MoSSe layer its step is 11% under VASP's with PseudoDojo's and 5% over with SG15's, while harder potentials move VASP's by under 2%.", "Band edges and gaps weren't checked against measurements. These methods' gaps, HSE06's included, are usually under a free layer's quasiparticle gap."], "layers_from_the_bottom": [{"layer": "MoSSe (S–Mo–Se from the bottom)", "structure": "trigonal prismatic (H)", "r²SCAN+rVV10": {"own_lattice_constant_A": 3.236, "strain_percent": 0.02, "size_of_its_own_step_V": 0.741}}, {"layer": "WSSe (Se–W–S from the bottom)", "structure": "trigonal prismatic (H)", "r²SCAN+rVV10": {"own_lattice_constant_A": 3.237, "strain_percent": -0.02, "size_of_its_own_step_V": 0.716}}], "symmetry": "The two hollow stackings aren't related by symmetry, so they can differ in energy, and their dipoles needn't be opposite.", "lattice_constant_A": {"r²SCAN+rVV10": 3.236, "rev-vdW-DF2": 3.231, "optB86b-vdW": 3.229, "LDA": 3.186}, "binding_energy_in_the_lower_hollow_meV_per_A2": {"r²SCAN+rVV10": 21.21, "LDA": 12.22}, "stackings": {"first hollow": {"sites": "AbA BcB", "spacing_A": {"r²SCAN+rVV10": 3.327, "rev-vdW-DF2": 3.227, "optB86b-vdW": 3.241, "LDA": 3.125}, "potential's_step_mV": {"r²SCAN+rVV10": 19.6, "rev-vdW-DF2": 19.0, "optB86b-vdW": 20.9, "LDA": 11.3, "HSE06-D3(BJ)": 26.5}, "upward_force_left_on_the_upper_layer_eV_per_A_per_cell": {"HSE06-D3(BJ)": -0.154}, "electrons_moved_up_1e12_per_cm2": {"r²SCAN+rVV10": [0.14]}, "shear_mode_of_rigid_layers_per_cm": {"r²SCAN+rVV10": 15.6, "optB86b-vdW": 16.6, "LDA": 18.6}, "breathing_mode_of_rigid_layers_per_cm": {"r²SCAN+rVV10": 28.4, "rev-vdW-DF2": 29.4, "optB86b-vdW": 28.9, "LDA": 29.1}, "gap_eV": {"r²SCAN+rVV10": 1.359, "rev-vdW-DF2": 1.302, "rev-vdW-DF2 with spin–orbit coupling": 1.104, "optB86b-vdW": 1.321, "LDA": 1.303, "HSE06": 1.746}, "valence_and_conduction_edges_against_the_vacuum_above_eV": {"r²SCAN+rVV10": [-5.911, -4.552], "rev-vdW-DF2": [-5.956, -4.654], "rev-vdW-DF2 with spin–orbit coupling": [-5.791, -4.687], "optB86b-vdW": [-5.918, -4.597], "LDA": [-5.959, -4.657], "HSE06": [-6.131, -4.385]}, "their_places": {"r²SCAN+rVV10": ["Γ, with 28% and 72% on the layers from the bottom", "K, with 100% and 0% on the layers from the bottom"], "rev-vdW-DF2 with spin–orbit coupling": ["K, with 1% and 99% on the layers from the bottom", "0.55 of the way from Γ to K, with 70% and 30% on the layers from the bottom"], "HSE06": ["Γ, with 27% and 73% on the layers from the bottom", "K, with 100% and 0% on the layers from the bottom"]}}, "second hollow": {"sites": "AbA CaC", "energy_over_the_first_hollow_meV_per_cell": {"r²SCAN+rVV10": -0.83, "rev-vdW-DF2": -0.87, "optB86b-vdW": -0.81, "LDA": -1.27, "HSE06-D3(BJ)": -1.6, "RPA@PBEsol": -0.65}, "spacing_A": {"r²SCAN+rVV10": 3.321, "rev-vdW-DF2": 3.222, "optB86b-vdW": 3.238, "LDA": 3.117}, "potential's_step_mV": {"r²SCAN+rVV10": 91.0, "rev-vdW-DF2": 97.9, "optB86b-vdW": 94.9, "LDA": 110.6, "HSE06-D3(BJ)": 94.1}, "upward_force_left_on_the_upper_layer_eV_per_A_per_cell": {"HSE06-D3(BJ)": -0.154}, "electrons_moved_up_1e12_per_cm2": {"r²SCAN+rVV10": [-1.94]}, "shear_mode_of_rigid_layers_per_cm": {"r²SCAN+rVV10": 15.9, "optB86b-vdW": 16.8, "LDA": 19.0}, "breathing_mode_of_rigid_layers_per_cm": {"r²SCAN+rVV10": 28.5, "rev-vdW-DF2": 29.4, "optB86b-vdW": 28.9, "LDA": 29.3}, "gap_eV": {"r²SCAN+rVV10": 1.4, "rev-vdW-DF2": 1.344, "rev-vdW-DF2 with spin–orbit coupling": 1.171, "optB86b-vdW": 1.363, "LDA": 1.344, "HSE06": 1.785}, "valence_and_conduction_edges_against_the_vacuum_above_eV": {"r²SCAN+rVV10": [-5.888, -4.488], "rev-vdW-DF2": [-5.928, -4.584], "rev-vdW-DF2 with spin–orbit coupling": [-5.801, -4.63], "optB86b-vdW": [-5.893, -4.53], "LDA": [-5.918, -4.574], "HSE06": [-6.11, -4.325]}, "their_places": {"r²SCAN+rVV10": ["Γ, with 35% and 65% on the layers from the bottom", "K, with 100% and 0% on the layers from the bottom"], "rev-vdW-DF2 with spin–orbit coupling": ["K, with 0% and 100% on the layers from the bottom", "0.55 of the way from Γ to K, with 58% and 42% on the layers from the bottom"], "HSE06": ["Γ, with 33% and 67% on the layers from the bottom", "K, with 100% and 0% on the layers from the bottom"]}}, "bridge": {"sites": "midway between the hollows", "energy_over_the_first_hollow_meV_per_cell": {"r²SCAN+rVV10": 12.51, "LDA": 16.12, "HSE06-D3(BJ)": 25.11, "RPA@PBEsol": 12.9}, "spacing_A": {"r²SCAN+rVV10": 3.422, "LDA": 3.262}, "potential's_step_mV": {"r²SCAN+rVV10": 51.6, "LDA": 54.6, "HSE06-D3(BJ)": 57.3}, "upward_force_left_on_the_upper_layer_eV_per_A_per_cell": {"HSE06-D3(BJ)": -0.143}}, "eclipsed": {"sites": "AbA AbA", "energy_over_the_first_hollow_meV_per_cell": {"r²SCAN+rVV10": 62.88, "LDA": 62.1, "HSE06-D3(BJ)": 123.27}, "spacing_A": {"r²SCAN+rVV10": 3.88, "rev-vdW-DF2": 3.801, "optB86b-vdW": 3.806, "LDA": 3.823}, "potential's_step_mV": {"r²SCAN+rVV10": 39.7, "rev-vdW-DF2": 39.9, "optB86b-vdW": 40.1, "LDA": 36.2, "HSE06-D3(BJ)": 46.5}, "upward_force_left_on_the_upper_layer_eV_per_A_per_cell": {"HSE06-D3(BJ)": -0.116}}}, "sliding_between_the_hollows": {"change_in_the_step_from_the_first_to_the_second_mV": {"r²SCAN+rVV10": 71.5, "rev-vdW-DF2": 79.0, "optB86b-vdW": 74.0, "LDA": 99.2, "HSE06-D3(BJ)": 67.6}, "half_the_change_in_polarisation_pC_per_m": {"r²SCAN+rVV10": 0.316, "rev-vdW-DF2": 0.35, "optB86b-vdW": 0.328, "LDA": 0.439, "HSE06-D3(BJ)": 0.299}, "methods_agree_on_that_change's_sign": "yes", "methods_agree_on_the_lower_hollow": "yes", "barrier_from_the_lower_hollow_meV_per_cell": {"r²SCAN+rVV10": 13.35, "LDA": 17.39}, "barrier_from_the_lower_hollow_meV_per_A2": {"r²SCAN+rVV10": 1.472, "LDA": 1.978}, "barrier_from_the_higher_hollow_meV_per_cell": {"r²SCAN+rVV10": 12.52, "LDA": 16.13}, "largest_shear_stress_out_of_the_lower_hollow_MPa": {"r²SCAN+rVV10": 394.0, "LDA": 545.0}}, "r²SCAN+rVV10_along_the_long_diagonal": {"shift_from_the_eclipsed_stacking_A": [0.0, 0.934, 1.868, 2.335, 2.803, 3.27, 3.737, 4.671], "energy_meV_per_cell": [62.88, 38.76, 0.0, 7.16, 12.51, 6.64, -0.83, 38.64], "spacing_A": [3.88, 3.642, 3.327, 3.379, 3.422, 3.376, 3.321, 3.641], "potential's_step_mV": [39.7, 39.6, 19.6, 30.7, 51.6, 76.0, 91.0, 51.3]}, "r²SCAN+rVV10_structure_in_the_second_hollow": {"cell_A": [[2.8026, -1.6181, 0.0], [2.8026, 1.6181, 0.0], [0.0, 0.0, 24.0]], "fractional_positions": {"S": "0.0000 0.0000 0.2964; 0.6667 0.6667 0.7036", "Mo": "0.3333 0.3333 0.3599", "Se": "0.0000 0.0000 0.4305; 0.6667 0.6667 0.5689", "W": "0.0000 0.0000 0.6398"}}, "run_times": ["r²SCAN+rVV10 relaxation in VASP, 15 runs (3 to 6 atoms): 67 to 334 s each on 8 vCPUs (AMD EPYC, Intel Xeon).", "r²SCAN+rVV10 relaxation in VASP, 6 runs (6 atoms): 231 to 446 s each on 16 vCPUs (AMD EPYC, Intel Xeon).", "r²SCAN+rVV10 single point and bands in VASP, 2 runs (6 atoms): 188 to 215 s each on 16 vCPUs (AMD EPYC).", "r²SCAN+rVV10 single points in VASP, 3 runs (6 atoms): 265 to 698 s each on 8 vCPUs (AMD EPYC).", "rev-vdW-DF2 relaxation in VASP, 18 runs (3 to 6 atoms): 28 to 337 s each on 8 vCPUs (AMD EPYC, Intel Xeon).", "rev-vdW-DF2 single point and bands in VASP, 2 runs (6 atoms): 170 s each on 8 vCPUs (AMD EPYC).", "rev-vdW-DF2 single point and bands with spin–orbit coupling in VASP, 2 runs (6 atoms): 264 to 419 s each on 16 vCPUs (AMD EPYC).", "rev-vdW-DF2 single points in VASP, 2 runs (6 atoms): 185 to 254 s each on 8 vCPUs (AMD EPYC).", "optB86b-vdW relaxation in VASP, 18 runs (3 to 6 atoms): 32 to 416 s each on 8 vCPUs (AMD EPYC, Intel Xeon).", "optB86b-vdW single point and bands in VASP, 2 runs (6 atoms): 83 to 171 s each on 8 vCPUs (AMD EPYC).", "optB86b-vdW single points in VASP, 2 runs (6 atoms): 241 to 533 s each on 8 vCPUs (AMD EPYC, Intel Xeon).", "LDA relaxation in VASP, 18 runs (3 to 6 atoms): 14 to 433 s each on 8 vCPUs (AMD EPYC, Intel Xeon).", "LDA single point and bands in VASP, 2 runs (6 atoms): 165 to 214 s each on 8 vCPUs (AMD EPYC).", "LDA single points in VASP, 2 runs (6 atoms): 201 to 211 s each on 8 vCPUs (AMD EPYC).", "HSE06-D3(BJ) single point in VASP, 4 runs (6 atoms): 1,072 to 1,383 s each on 32 vCPUs (AMD EPYC, Intel Xeon).", "r²SCAN+rVV10 single points with spin in VASP, 2 runs (6 atoms): 631 to 770 s each on 8 vCPUs (AMD EPYC).", "r²SCAN+rVV10 single points of the layers, together and alone, in VASP, 2 runs (6 atoms): 218 to 301 s each on 8 vCPUs (AMD EPYC).", "RPA single point on PBEsol's orbitals in VASP, 3 runs (6 atoms): 1,550 to 2,621 s each on 32 vCPUs (AMD EPYC)."]}